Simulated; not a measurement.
{"formula": "Co3OF5", "space_group": "Cm", "property": "orbital make-up of the electronic states", "method": {"name": "r²SCAN+U (U = 2.3 eV on Co), with Löwdin's projections of the states", "program": "our DFT code", "known_error": "In our tests on eleven compounds of Cr to Ni, VASP's U, which acts on other orbitals than our DFT code's, gave the d states 1 to 9 points more of the valence edge, in one made the lowest empty state another band's, and moved the d states' centre up by up to 0.4 eV and the anion's p down by up to 0.6 in the five where those were compared, while another choice of orbitals often changes a share by 10 to 60% of itself."}, "notes": ["Our DFT code projects the states on free atoms' orbitals, made orthogonal by Löwdin's method, and our own script averages over energy, so counts and shares are approximate.", "A shell's centre is the mean energy of the middle 80% of its filled states, over all its element's atoms, and its marks are the means around their 10% and 90% points. Its count includes its share of the bonds, so a formally empty shell has one too.", "What a shell has below the lowest energy that is counted, as in the 2s bands of N, O and F, is left out, so its count can be short.", "Energies are from the valence-band top, and states are counted down to −12 eV. A shell may have gaps between its marks, so its centre is a mean and needn't be a level. Weight in a distant band can pull a mark far out, and the centre too.", "The U lowers the filled states of the shell that it acts on and raises the empty ones, so these figures depend on its size.", "The shares of the highest filled and the lowest empty state are means over any states that are degenerate with them. Those within 0.3 eV can differ, since a flatter band nearby can outweigh that state.", "The rest of the states lies in shells that aren't named, such as most elements' outer s, or in no orbital, as between the atoms. Most metals' empty p shells aren't projected on, so their neighbours' counts and shares take in part of that weight.", "The remaining notes are on the crystal's structure and ground state.", "In our tests on five chlorides and bromides, the gap in r²SCAN with a U was up to 1.5 eV too narrow. We have tested no fluoride, whose gap may be several eV too narrow.", "r²SCAN+U can choose the wrong magnetic order, or give one to a crystal that really has none."], "caution": "The crystal's structure or ground state is in some doubt; see the notes after the results.", "structure": {"cell": {"a": 8.991, "b": 6.696, "c": 7.156, "beta": 109.6}, "sites": [["Co", "2a", 0, 0, 0], ["Co", "2a", -0.0019, 0, 0.5224], ["Co", "2a", 0.3186, 0, 0.8639], ["Co", "2a", 0.3342, 0, 0.3361], ["Co", "2a", 0.6522, 0, 0.1862], ["Co", "2a", 0.6578, 0, 0.6863], ["O", "2a", 0.0906, 0, 0.8197], ["O", "2a", 0.4229, 0, 0.1558], ["F", "2a", 0.2349, 0, 0.5479], ["F", "2a", 0.5523, 0, 0.8867], ["F", "2a", 0.763, 0, 0.4827], ["F", "2a", 0.8935, 0, 0.2106], ["F", "4b", 0.1556, 0.1932, 0.1909], ["F", "4b", 0.3265, 0.3059, 0.8561], ["F", "4b", 0.4907, 0.1965, 0.516]], "relaxed_in": "r²SCAN+U (U = 2.3 eV on Co)", "starting_structure": "a calculated one from the Materials Project"}, "values": {"filled_shells": {"Co 3d": {"electrons_per_atom": 7.0, "centre_eV": -3.09, "lower_mark_eV": -6.5, "upper_mark_eV": -0.5}, "O 2p": {"electrons_per_atom": 5.0, "centre_eV": -2.87, "lower_mark_eV": -6.0, "upper_mark_eV": -0.8}, "F 2p": {"electrons_per_atom": 5.7, "centre_eV": -4.55, "lower_mark_eV": -6.5, "upper_mark_eV": -2.4}}, "shares_within_0.3_eV_of_the_valence_band_top_percent": {"Co 3d": 76, "O 2p": 14, "F 2p": 10, "the rest": 1}, "shares_within_0.3_eV_of_the_conduction_band_bottom_percent": {"Co 3d": 77, "O 2p": 16, "F 2p": 4, "the rest": 3}, "shares_of_the_highest_filled_state_percent": {"Co 3d": 68, "O 2p": 24, "F 2p": 8}, "shares_of_the_lowest_empty_state_percent": {"Co 3d": 81, "O 2p": 11, "F 2p": 5, "the rest": 3}, "other_spins_edge_below_the_valence_band_top_eV": 0.19, "other_spins_edge_above_the_conduction_band_bottom_eV": 2.19, "top_and_bottom_have_opposite_spins": true}, "ground_state": {"method": "r²SCAN+U", "program": "our DFT code", "energy_above_hull_meV_per_atom": 46, "magnetic_order": "ferrimagnetic", "kind_of_order_is_decided_in_this_method": false}, "notes_on_the_results": {"notes": ["The remaining notes are on the crystal's structure and ground state.", "The electrons with a U may settle in several states, and this is the lowest that a search found in this cell."]}, "run_times": {"this_property": ["Our DFT code, r²SCAN+U single point with density of states (18 atoms, 100 k-points, 1,089-point k-mesh for the density of states, spin-polarised): 5.7 min on 16 vCPUs (Intel Xeon)."]}}